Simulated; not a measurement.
{"molecule": "HfCl2(OH)2", "what": "The cross section and rate for the ionisation of dichlorodihydroxohafnium by electrons, with its polarisability, in the gas", "formula": "H2Cl2HfO2", "ligands": {"OH": "hydroxo"}, "about": "Each species is calculated as one molecule in vacuum, in its lowest form found. Molecules are chosen to fill series, and some have never been made.", "series": ["The ions of MCl2(OH)2, in the gas", "The ions of Hf(OH)2X2, in the gas", "The ions of HfCl2X2, in the gas", "The ions of HfClₙ(OH)2, in the gas", "The ions of HfCl₄₋ₙ(OH)ₙ, in the gas", "The ions of HfCl2(OH)ₙ, in the gas"], "method": {"structure": "The lowest form found of the neutral, a singlet, from starts that the learned potential OrbMol-v2 proposed. It was relaxed in ωB97X-D3(BJ), in PySCF.", "cross_section": "The binary-encounter-Bethe (BEB) model of Kim and Rudd (Phys. Rev. A 50, 3954), a formula with no fitted constant, on the binding and kinetic energies of Hartree–Fock orbitals from PySCF 2.15.1. Those are in def2-TZVP. The level with the largest share (94%) of the orbital that ωB97X-D3(BJ)'s ion lacks is moved to ωB97M-V's vertical ionisation energy, as is any that lies above that, and the others keep Hartree–Fock's energies, which are often too deep. The rates depend strongly on those levels, so they're rougher than the peak. It's the total over all the ions that a collision gives, but leaves out excitation followed by autoionisation. Orbitals of like energies are listed together. Atoms beyond Ne have that basis uncontracted, and SBKJC core potentials, after Huo and Kim (Chem. Phys. Lett. 319, 576). Ionisation from those cores is left out.", "on_G₀W₀'s_levels": "The same sum, on ωB97X-D3(BJ)'s orbitals in that basis, with their binding energies from PySCF's G₀W₀ (density-fitted, by analytic continuation), and with no level moved. Each estimates a band of the photoelectron spectrum, without spin–orbit coupling, though beyond about 20 eV a real band often breaks up into satellites. Levels that DFT puts deeper than 40 eV only keep DFT's energies, and are marked so. A level's make-up is Löwdin's, in the free atoms' orbitals.", "dipole_and_polarisability": "ωB97M-V without its VV10 term, in PySCF, with all electrons in x2c-TZVPPall and diffuse functions. The polarisability is the electronic part alone, from the dipole in small static fields."}, "checks_against_measurements": ["On 1 measured peak cross section of a transition metal's compound, BEB on Hartree–Fock's levels is off by 0.30 Å² (2.0%), but that is too few to judge. BEB on G₀W₀'s levels is off by 9.7%.", "The rates, and the cross sections away from the peak, aren't checked.", "On 23 measured first photoelectron bands of transition metals' compounds (mostly closed shells), G₀W₀ is off by a mean of 0.25 eV (2.6%) and at most 0.7 eV, which passes the limit of 5% that was set beforehand. Their deeper levels aren't checked.", "On 16 measured polarisabilities (of hydrides, halides, three metallocenes and OsO4), ωB97M-V is off by a mean of 0.31 Å³ (3.6%), which passes the limit of 6% that was set beforehand, as do its trends. It had no case like this one, so this counts as unchecked."], "vertical_ionisation_energy_eV": {"ωB97M-V": 11.37, "PBE0-D3(BJ)": 10.94, "r²SCAN-D4": 10.64, "B2GP-PLYP-D3(BJ)": 11.26, "CCSD(T)": 11.45}, "Hartree–Fock_orbitals_[binding_eV,kinetic_eV,electrons]": [[12.3, 24.1, 2, "moved to the ionisation energy"], [12.5, 25.4, 4], [13.0, 22.4, 2], [13.5, 29.2, 2], [14.0, 25.8, 2], [14.3, 56.6, 2], [14.7, 52.2, 4], [15.0, 52.3, 2], [19.3, 56.1, 2], [19.7, 53.6, 2], [28.9, 15.6, 4], [35.7, 74.4, 4], [46.6, 43.3, 6], [83.1, 33.2, 2], [559.7, 794.4, 4]], "BEB_cross_section_Å²": {"12 eV": 0.0702, "15 eV": 1.23, "20 eV": 4.27, "30 eV": 8.46, "50 eV": 12.0, "70 eV": 12.9, "100 eV": 12.8, "200 eV": 10.4, "500 eV": 6.23, "1000 eV": 3.81}, "its_peak": {"eV": 79, "Å²": 13.0}, "BEB_rate_coefficient_for_Maxwellian_electrons_m³_per_s": {"kT = 2 eV": {"value": 1.6e-16, "with_the_methods'_highest_and_lowest_ionisation_energies": [1.6e-16, 2e-16]}, "kT = 3 eV": {"value": 1.8e-15, "with_the_methods'_highest_and_lowest_ionisation_energies": [1.8e-15, 2e-15]}, "kT = 5 eV": {"value": 1.4e-14, "with_the_methods'_highest_and_lowest_ionisation_energies": [1.4e-14, 1.5e-14]}, "kT = 10 eV": {"value": 8.3e-14, "with_the_methods'_highest_and_lowest_ionisation_energies": [8.2e-14, 8.6e-14]}}, "on_G₀W₀'s_levels": {"G₀W₀_levels_[binding_eV,kinetic_eV,electrons,make-up]": [[11.5, 26.0, 2, "93% Cl 3p"], [11.7, 30.2, 4, "80% Cl 3p"], [12.2, 24.3, 2, "84% Cl 3p"], [12.5, 36.4, 2, "64% Cl 3p, 32% O 2p"], [12.7, 52.8, 2, "79% O 2p"], [13.0, 30.4, 2, "69% Cl 3p"], [13.1, 44.4, 2, "55% O 2p, 28% Cl 3p"], [13.3, 47.9, 4, "66% O 2p"], [17.6, 57.8, 2, "69% O 2p"], [18.0, 54.9, 2, "71% O 2p"], [24.3, 15.7, 4, "90% Cl 3s"], [31.0, 75.3, 4, "73% O 2s"], [42.3, 43.1, 6, "96% Hf 5p", "DFT's"], [74.4, 33.6, 2, "98% Hf 5s", "DFT's"], [523.4, 793.8, 4, "100% O 1s", "DFT's"]], "BEB_cross_section_Å²": {"12 eV": 0.101, "15 eV": 2.01, "20 eV": 5.45, "30 eV": 10.1, "50 eV": 13.9, "70 eV": 14.8, "100 eV": 14.6, "200 eV": 11.7, "500 eV": 6.95, "1000 eV": 4.23}, "its_peak": {"eV": 76, "Å²": 14.9}, "BEB_rate_coefficient_for_Maxwellian_electrons_m³_per_s": {"kT = 2 eV": 2.5e-16, "kT = 3 eV": 2.5e-15, "kT = 5 eV": 1.8e-14, "kT = 10 eV": 1e-13}, "agreement": "Its first level, at 11.52 eV, is 1% above ωB97M-V's vertical ionisation energy without its spin–orbit shift. Its peak is 14% above that on Hartree–Fock's levels, and its rate at kT = 3 eV is 39% above theirs."}, "in_ωB97M-V": {"dipole_moment_D": 3.77, "mean_polarisability_Å³": 11.0}, "atoms_in_ωB97X-D3(BJ)_Å": "Hf 0.000 0.000 0.000; Cl -2.167 -0.734 0.558; Cl 1.247 0.391 1.959; O -0.131 1.620 -0.987; H -0.131 2.357 -1.590; O 0.867 -1.346 -1.026; H 1.308 -1.925 -1.639", "run_times": ["ωB97X-D3(BJ) relaxations of a neutral species, with its vibrations, and its single points in four functionals and with spin–orbit coupling, and its ions at that structure, its Hartree–Fock orbitals and its dipole in small fields, in PySCF (7 atoms): 531 s on 8 vCPUs (AMD EPYC).", "ωB97X-D3(BJ) single points of a neutral and its cation, with the neutral's Hartree–Fock orbitals and G0W0 levels, in PySCF (7 atoms): 72 s on 4 vCPUs (Intel Xeon)."]}